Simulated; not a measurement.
{"formula": "Fe4Ni15Ru", "space_group": "P4/mmm", "property": "Bader charges", "method": {"name": "r²SCAN, with Bader's analysis of the density", "program": "our DFT code", "known_error": "In our tests on over 100 crystals, our DFT code's and VASP's mean charges of an element differed by 0.01 e in the median, and by about 0.3 e at most, in perchlorates, where our DFT code's match a calculation with all the electrons."}, "notes": ["Sites are numbered by element in the order of the structure's list, and are given only where an element's atoms differ by 0.05 e or more.", "A Bader charge is not an oxidation state: in a salt it's usually smaller, and in an alloy it also counts how the atoms share the space.", "Our own script averages the atoms' charges, and gives any maximum of the density on a bond between two like atoms of a non-metal or metalloid to those atoms.", "Electrons between the atoms, as in an electride, count as an atom's unless the density has a maximum there.", "The remaining notes are on the crystal's structure and ground state.", "r²SCAN puts the magnetic metals Cr, Fe and Co too low in energy beside many of their compounds, so one that has been made can seem unstable, most of all where that element is among its competing phases.", "r²SCAN can give a metal moments that are too large, or that the real one lacks, and can choose the wrong order."], "caution": "The crystal's structure or ground state is in some doubt; see the notes after the results.", "values": {"mean_charges_e": {"Fe": 0.52, "Ni": -0.14, "Ru": -0.05}, "charges_of_unlike_sites_e": {"Ni1": 0.0, "Ni2": -0.18, "Ni3": -0.16, "Ni4": -0.17, "Ni5": -0.08, "Ni6": -0.18}, "mean_basin_volumes_Å3": {"Fe": 10.2, "Ni": 11.0, "Ru": 14.1}}, "structure": {"cell": {"a": 3.532, "c": 17.641}, "sites": [["Fe", "2g", 0, 0, 0.2033], ["Fe", "2g", 0, 0, 0.401], ["Ni", "1c", 0.5, 0.5, 0], ["Ni", "2e", 0, 0.5, 0.5], ["Ni", "2h", 0.5, 0.5, 0.2026], ["Ni", "2h", 0.5, 0.5, 0.4009], ["Ni", "4i", 0, 0.5, 0.1037], ["Ni", "4i", 0, 0.5, 0.3019], ["Ru", "1a", 0, 0, 0]], "relaxed_in": "r²SCAN", "starting_structure": "a calculated one from the Alexandria database"}, "ground_state": {"method": "r²SCAN", "program": "our DFT code", "energy_above_hull_meV_per_atom": 22, "magnetic_order": "ferromagnetic"}, "notes_on_the_results": {"notes": ["The remaining notes are on the crystal's structure and ground state.", "The ground state leaves out spin–orbit coupling, which is strong on Ru, and can change or remove the moments, and with them the order and any gap."]}, "run_times": {"this_property": ["Our DFT code, r²SCAN single point with Bader charges (20 atoms, 1,014 k-points, spin-polarised): 4.0 min on 16 vCPUs (Intel Xeon)."]}}